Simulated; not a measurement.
{"formula": "MgSc2HfN4", "space_group": "P2/m", "property": "Seebeck coefficient against doping and temperature", "of": {"carriers": "electrons"}, "method": {"name": "Boltzmann equation at a constant relaxation time, on r²SCAN's bands with spin–orbit coupling", "program": "The DFT code and BoltzTraP2 26.3.1", "known_error": "In our tests on six undoped semimetals at 300 K, it had the wrong sign in four, and missed the measured coefficients by 9 to 177 μV/K. In later tests with the DFT code on ScAs and WSi₂, whose bands overlap by over 1 eV, it had the right signs, and missed their small coefficients by up to 7 μV/K. In our tests on 18 doped crystals with gaps under 1 eV in r²SCAN, it missed 76 measured coefficients by 24 μV/K in the median, and nine in ten by under 100."}, "notes": ["BoltzTraP2 interpolated the bands from 357 k-points that symmetry leaves distinct, and misses further points near the edges by about 1 meV.", "The undoped values hang on the gap, and the coefficient above all on the assumption that electrons and holes have the same relaxation time.", "Each mass is that of one parabolic band with as many electrons and the same conductivity or Seebeck coefficient. Those are of the electrons alone, and count the undoped crystal's own among them.", "The values without an axis are for grains of all orientations side by side. In so low a symmetry the axes are the conductivity's principal ones, which are found anew at each doping and temperature.", "While one sign of carrier conducts, the coefficient depends on how the relaxation time changes with energy, and not on its length. The second set of values has scattering in proportion to the density of states, which in doped crystals missed measurements by more, nearly always falling short, and sometimes had the wrong sign.", "Doping only moves the Fermi level in the static crystal's bands, which is crude at 10²¹ per cm³. Phonon drag and polarons are left out, and whether the crystal can be so doped or so heated isn't calculated."], "caution": "Some of these results are doubtful; see the notes after them.", "structure": {"cell": {"a": 5.462, "b": 3.182, "c": 5.478, "beta": 109.05}, "sites": [["Mg", "1a", 0, 0, 0], ["Sc", "1f", 0, 0.5, 0.5], ["Sc", "1g", 0.5, 0, 0.5], ["Hf", "1e", 0.5, 0.5, 0], ["N", "2m", 0.2563, 0, 0.754], ["N", "2n", 0.2582, 0.5, 0.2519]], "relaxed_in": "r²SCAN", "starting_structure": "a calculated one from the Alexandria database"}, "values": {"net_doping_per_cm3": [1e+18, 1e+19, 1e+20, 1e+21], "seebeck_coefficient_microvolt_per_K": {"300 K": [-284, -195, -64, null], "600 K": [-114, -178, -120, null], "900 K": [-89, -114, -152, null]}, "seebeck_coefficient_with_scattering_by_density_of_states_microvolt_per_K": {"300 K": [-277, -147, -34, null], "600 K": [-188, -179, -71, null], "900 K": [-156, -154, -100, null]}, "seebeck_coefficient_by_axis_microvolt_per_K": {"best conducting": {"300 K": [-314, -196, -64, null], "600 K": [-176, -208, -121, null], "900 K": [-145, -160, -157, null]}, "second": {"300 K": [-320, -196, -64, null], "600 K": [-177, -209, -121, null], "900 K": [-147, -161, -157, null]}, "third": {"300 K": [183, -177, -57, null], "600 K": [310, 219, -95, null], "900 K": [290, 274, -23, null]}}, "conductivity_over_relaxation_time_1e18_per_ohm_m_s": {"300 K": [0.15, 1.1, 9.6, null], "600 K": [1.2, 1.6, 9.3, null], "900 K": [3.6, 3.9, 9.5, null]}, "conductivity_over_relaxation_time_by_axis_1e18_per_ohm_m_s": {"best conducting": {"300 K": [0.22, 1.6, 14, null], "600 K": [1.6, 2.3, 14, null], "900 K": [4.8, 5.3, 14, null]}, "second": {"300 K": [0.21, 1.5, 14, null], "600 K": [1.5, 2.2, 13, null], "900 K": [4.6, 5.1, 14, null]}, "third": {"300 K": [0.03, 0.098, 0.8, null], "600 K": [0.46, 0.35, 0.75, null], "900 K": [1.4, 1.2, 0.94, null]}}, "undoped_seebeck_coefficient_microvolt_per_K": {"300 K": -148, "600 K": -101, "900 K": -87}, "undoped_seebeck_coefficient_with_scattering_by_density_of_states_microvolt_per_K": {"300 K": -253, "600 K": -187, "900 K": -156}, "undoped_seebeck_coefficient_by_axis_microvolt_per_K": {"best conducting": {"300 K": -237, "600 K": -168, "900 K": -143}, "second": {"300 K": -253, "600 K": -169, "900 K": -145}, "third": {"300 K": 380, "600 K": 316, "900 K": 292}}, "undoped_conductivity_over_relaxation_time_1e18_per_ohm_m_s": {"300 K": 0.092, "600 K": 1.2, "900 K": 3.6}, "undoped_conductivity_over_relaxation_time_by_axis_1e18_per_ohm_m_s": {"best conducting": {"300 K": 0.12, "600 K": 1.5, "900 K": 4.7}, "second": {"300 K": 0.11, "600 K": 1.5, "900 K": 4.6}, "third": {"300 K": 0.043, "600 K": 0.49, "900 K": 1.4}}, "undoped_carriers_of_each_sign_per_cm3": {"300 K": 5.9e+17, "600 K": 8.4e+18, "900 K": 2.8e+19}, "fermi_level_above_the_conduction_band_bottom_eV": {"300 K": [-0.04, 0.02, 0.17, null], "600 K": [-0.04, -0.01, 0.15, null], "900 K": [-0.01, 0.0, 0.13, null]}, "conductivity_mass_in_electron_masses": {"300 K": [0.26, 0.26, 0.29, null], "600 K": [0.28, 0.28, 0.3, null], "900 K": [0.3, 0.3, 0.32, null]}, "seebeck_mass_in_electron_masses": {"300 K": [0.43, 0.43, 0.47, null], "600 K": [0.46, 0.46, 0.49, null], "900 K": [0.49, 0.49, 0.52, null]}, "highest_power_factor_over_relaxation_time_1e10_W_per_m_K2_s": {"300 K": 4.6, "600 K": 14, "900 K": 27}, "doping_at_that_power_factor_per_cm3": {"300 K": 3e+19, "600 K": 1e+20, "900 K": 8e+20}, "seebeck_coefficient_at_that_power_factor_microvolt_per_K": {"300 K": -125, "600 K": -108, "900 K": -70}, "with_a_coefficient_of_at_least_100_microvolt_per_K": {"highest_power_factor_over_relaxation_time_1e10_W_per_m_K2_s": {"900 K": 27}, "doping_at_that_power_factor_per_cm3": {"900 K": 3e+20}, "seebeck_coefficient_at_that_power_factor_microvolt_per_K": {"900 K": -100}}, "gap_of_these_bands_eV": 0.15}, "ground_state": {"method": "r²SCAN", "program": "dft", "energy_above_hull_meV_per_atom": 28, "magnetic_order": "none"}, "notes_on_the_results": {"notes": ["The undoped crystal's own electrons and holes change the coefficient by 10 μV/K or more up to 10¹⁸ per cm³ at 300 K, up to 10¹⁹ at 600 K and up to 10²⁰ at 900 K, and the second set's often at heavier doping and lower temperature too. Those values hang on the gap, and on giving electrons and holes the same relaxation time. r²SCAN usually makes a gap too narrow. HSE06 gives these bands a gap of 0.72 eV.", "The bands have a gap of 0.15 eV, against a gap of 0.15 eV without spin–orbit coupling. A narrow gap or an overlap can change much with the method, and these results with it.", "Within 0.3 eV of their bottom, the conduction bands have minima at Γ (one valley).", "A null Seebeck coefficient at one doping is where the Fermi level would lie over 0.5 eV beyond the gap, which wasn't calculated.", "The highest power factor is sought among the dopings of 10¹⁷ to 10²¹ per cm³ that give the coefficient the carriers' own sign, and leave the Fermi level within 0.5 eV of the gap. At 900 K it is still rising at one of those limits. At 900 K its coefficient is under 100 μV/K in size, so the carriers' own conduction of heat would leave a poor thermoelectric.", "The remaining notes are on the crystal's structure and ground state.", "In r²SCAN, a gap as narrow as this crystal's is often half the real one, or less."]}, "run_times": {"this_property": ["r²SCAN+SOC single point with band energies, 3 runs (8 atoms, 224 k-points): from 9 s (bands at 130 k-points) to 14 s (bands at 129 k-points) on 16 vCPUs (AMD EPYC), summing to 35 s.", "BoltzTraP2, band interpolation and Boltzmann transport (8 atoms, 5 bands, 357 irreducible k-points): 8 s on 4 vCPUs (Intel Xeon).", "BoltzTraP2, band interpolation and search for valleys (8 atoms, 5 bands, 357 irreducible k-points): 6 s on 4 vCPUs (Intel Xeon).", "Together these used 10 vCPU-minutes."]}}